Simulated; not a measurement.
{"formula": "Tl3Zn2SnF9", "space_group": "P-3m1", "property": "band gap", "method": {"name": "HSE06, without phonons or spin–orbit coupling, but for the values that name the coupling", "program": "dft", "known_error": "In our tests on ten halides of Tl or Pb, HSE06 without spin–orbit coupling missed the measured gap by 0.3 eV on average, either way."}, "notes": ["HSE06's band edges were sought on its k-mesh, at points where the ground state's bands lie at or near their edges, and where its own levels pointed to a narrower gap. So a place that symmetry doesn't fix is usually taken from those bands, and is only rough.", "The change that spin–orbit coupling makes to the gap is from HSE06 made self-consistent with it.", "In our tests on five halides of Tl or Pb, HSE06's gap with the coupling was 0.4 to 1.0 eV narrower than the measured one.", "Coordinates of k are in the reciprocal axes of the conventional cell."], "structure": {"cell": {"a": 5.993, "c": 7.65}, "sites": [["Tl", "1a", 0, 0, 0], ["Tl", "2d", "1/3", "2/3", 0.3049], ["Zn", "2d", "1/3", "2/3", 0.8474], ["Sn", "1b", 0, 0, 0.5], ["F", "3e", 0.5, 0, 0], ["F", "6i", 0.1751, 0.8249, 0.6964]], "relaxed_in": "r²SCAN", "starting_structure": "a calculated one from the Alexandria database"}, "values": {"band_gap_eV": 3.9, "gap_type": "direct", "valence_top_at": "near k = (0.31, 0.31, 0.5)", "conduction_bottom_at": "near k = (0.31, 0.31, 0.5)", "least_direct_gap_eV": 3.9, "band_gap_with_spin_orbit_eV": 3.68, "least_direct_gap_with_spin_orbit_eV": 3.68}, "ground_state": {"method": "r²SCAN", "program": "dft", "energy_above_hull_meV_per_atom": 49, "band_gap_eV": 3.06, "band_gap_with_spin_orbit_eV": 2.83, "magnetic_order": "none"}, "run_times": {"this_property": ["HSE06 single point with band energies, 2 runs (15 atoms): 11 s (36 k-points, bands at 3 k-points) and 16 s (18 k-points, bands at 1 k-point) on 16 vCPUs.", "HSE06+SOC single point with band energies (15 atoms, 18 k-points, bands at 1 k-point): 34 s on 16 vCPUs (AMD EPYC).", "Together these used 16 vCPU-minutes."]}}